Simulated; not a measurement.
{"formula": "BaTiCuAs2", "space_group": "I-4m2", "property": "plasma frequency and Fermi velocity", "method": {"name": "r²SCAN", "program": "The DFT code and BoltzTraP2 26.3.1", "known_error": "In our tests on 28 metals, its plasma frequencies missed the measured ones by 13% in the median and were mostly too high, most of all in the magnets Fe and FeSn, at 1.7 and 2.6 times the measured."}, "notes": ["BoltzTraP2 interpolated the bands from 180 irreducible k-points. The sums over the Fermi surface are at 300 K, without spin–orbit coupling. The plasma frequency is Drude's, unscreened. All electrons are taken to have one mean free path λ, which isn't calculated. Correlations that make electrons heavier are left out.", "These are the figures of the magnetic order that is given, and can change much with that order.", "The remaining notes are on the crystal's structure and ground state.", "r²SCAN can give a metal moments that are too large, or that the real one lacks, and can choose the wrong order."], "caution": "The crystal's structure or ground state is in some doubt; see the notes after the results.", "values": {"plasma_frequency_eV": 2.17, "rms_fermi_velocity_1e5_m_per_s": 2.59, "resistivity_times_mean_free_path_1e-16_ohm_m2": 29.1, "lowest_plasma_frequency_eV": 1.53, "highest_plasma_frequency_eV": 2.43, "resistivity_times_mean_free_path_along_best_axis_1e-16_ohm_m2": 23.3, "resistivity_times_mean_free_path_along_worst_axis_1e-16_ohm_m2": 58.1, "spin_polarisation_of_current_percent": 43}, "structure": {"cell": {"a": 4.083, "c": 13.544}, "sites": [["Ba", "2a", 0, 0, 0], ["Ti", "2c", 0, 0.5, 0.25], ["Cu", "2d", 0, 0.5, 0.75], ["As", "4e", 0, 0, 0.3575]], "relaxed_in": "r²SCAN", "starting_structure": "a calculated one from the Alexandria database"}, "ground_state": {"method": "r²SCAN", "program": "dft", "energy_above_hull_meV_per_atom": 0, "magnetic_order": "ferromagnetic", "kind_of_order_is_decided_in_this_method": false}, "notes_on_the_results": {"notes": ["The plasma frequency is 2.43 eV in the ab plane and 1.53 along c, with a root mean square of 2.17.", "The resistivity times λ is 23.3 × 10⁻¹⁶ Ω m² in the ab plane and 58.1 along c, with a harmonic mean of 29.1.", "The mean plasma frequency is 1.83 eV for the majority spin and 1.16 eV for the minority spin, which add in squares. In these sums the two spins have 0.50 and 0.11 states per eV and atom, with root-mean-square velocities of 2.41 and 3.32 × 10⁵ m/s. With one relaxation time, the current's spin polarisation is 43%, in favour of the majority spin.", "The remaining notes are on the crystal's structure and ground state.", "The magnetic order is undecided, since the lowest states are too close to rank with confidence."]}, "run_times": {"this_property": ["r²SCAN single point with band energies (5 atoms, 784 k-points, bands at 87 k-points, spin-polarised): 42 s on 4 vCPUs (AMD EPYC).", "r²SCAN single point with band energies, 2 runs (5 atoms, 784 k-points, spin-polarised): 21 s (bands at 180 k-points) and 31 s (bands at 320 k-points) on 16 vCPUs (AMD EPYC).", "BoltzTraP2, band interpolation and Boltzmann transport, 2 runs (5 atoms, 5 bands): 3 s (87 irreducible k-points) and 3 s (180 irreducible k-points) on 4 vCPUs (Intel Xeon).", "Together these used 17 vCPU-minutes."]}}